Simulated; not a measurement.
{"formula": "Sc2Co2Al", "space_group": "Cmmm", "property": "magnetocrystalline anisotropy and orbital moments", "method": {"name": "r²SCAN with spin–orbit coupling, in the projected form, by second variation, summed by tetrahedra", "program": "dft", "known_error": "On 20 ferromagnetic metals in our tests, given their measured structures and orders, it had the measured easy direction for 16 and the anisotropy constant within a factor of two for 10, but another order can reverse its sign. r²SCAN has no unique form for spins that can tilt. On 60 random magnets with small cells, in the DFT code but with smearing, older PAW data and coarser k-meshes, the spin–orbit part in its multicollinear form, which we trust less, differed from the projected form's by a median of 21%, and had the other sign for 6. In the projected form, second variation came within 10% of self-consistent runs for 56 of the 58 of those that had both."}, "notes": ["The anisotropy field is 2K/M, the magnetic hardness is √(K/μ₀M²), and the bound on the energy product is for a coercivity as large as that field.", "The anisotropy is for 0 K, and includes the dipolar energy. We haven't tested the orbital moments against measurements.", "The remaining notes are on the crystal's structure and ground state.", "r²SCAN puts the magnetic metals Cr, Fe and Co too low in energy beside many of their compounds, so one that has been made can seem unstable, most of all where that element is among its competing phases.", "r²SCAN can give a metal moments that are too large, or that the real one lacks, and can choose the wrong order."], "caution": "The crystal's structure or ground state is in some doubt; see the notes after the results.", "values": {"anisotropy_constant_MJ_per_m3": 0.038, "anisotropy_energy_meV_per_magnetic_atom": 0.0099, "easy_axis": "c", "hard_axis": "a", "direction_is_clear_of_the_k_point_error": true, "anisotropy_field_T": 0.4, "magnetic_hardness_parameter": 0.91, "bound_on_the_energy_product_kJ_per_m3": 12, "spin_magnetisation_T": 0.24, "orbital_moments_μB": {"spins along c": {"Sc": -0.006, "Co": 0.053}, "spins along b": {"Sc": -0.005, "Co": 0.058}}}, "structure": {"cell": {"a": 3.616, "b": 13.521, "c": 3.385}, "sites": [["Sc", "4i", 0, 0.1304, 0], ["Co", "4j", 0, 0.3037, 0.5], ["Al", "2c", 0.5, 0, 0.5]], "relaxed_in": "r²SCAN", "starting_structure": "a guess, made by putting other elements into a structure that a learned potential had relaxed, and scaling its cell"}, "ground_state": {"method": "r²SCAN", "program": "dft", "energy_above_hull_meV_per_atom": 112, "magnetic_order": "ferromagnetic"}, "notes_on_the_results": {"notes": ["Spin–orbit coupling is added to the collinear state by second variation. In r²SCAN the spin moments within atomic spheres are Sc −0.19, Co 1.31 μB.", "The easiest direction is c. Spins along b cost 0.0099 meV per magnetic atom more, and along a, the hardest, 0.1466. The barrier between the first two is K = 0.038 MJ/m³, to within about 0.018 from the k-points and how they are summed.", "In meV per magnetic atom, the energy along b less that along c is made of +0.0099 from spin–orbit coupling in second variation with smearing, +0.0011 from removing the smearing and −0.0010 from the dipolar fields between the atoms (without a sample's shape). Half the change in each element's spin–orbit energy is Sc +0.0037, Co +0.0080, Al −0.0010. That splits what two elements cause together equally between them, and would add up to the first part if second order were exact.", "Orbital moments are means over a site's atoms, projected on orthogonalised (Löwdin) atomic orbitals, in second variation, and positive where parallel to the atom's spin.", "The dipolar part is summed over the spin density of the run without spin–orbit coupling. It leaves out each atom's field on itself, taking an atom to be all the points that lie nearest to it. With touching spheres as the atoms, it would be −0.0019 meV per magnetic atom, in place of −0.0010.", "In its projected form, r²SCAN sees the spin density only along the direction that is being tested, so a tilt of the spins away from that direction has no exchange field.", "The finest k-mesh has 4,320 points. The directions' energies are summed on it by tetrahedra, which have no smearing but converge more slowly with the k-mesh. The density, the spin and orbital moments and the elements' shares have a Gaussian smearing of 0.1 eV. The PAW data and the cutoff, of 561 eV, are the defaults of the DFT code.", "The remaining notes are on the crystal's structure and ground state.", "Another structure of this formula, one from OQMD in space group Immm, lies 75 meV per atom below the crystal."]}, "run_times": {"this_property": ["r²SCAN single point (5 atoms, 540 k-points, spin-polarised): 39 s on 4 vCPUs (Intel Xeon).", "NumPy and SciPy, dipolar sum over the spin density: 5 s on 4 vCPUs (Intel Xeon).", "r²SCAN single point with force-theorem magnetic anisotropy, continued from the converged state (5 atoms, 540 k-points, 4,320-point k-mesh for the non-self-consistent bands, spin-polarised): 3.8 min on 4 vCPUs (Intel Xeon).", "Together these used 18 vCPU-minutes."]}}